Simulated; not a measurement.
{"formula": "YZr2Zn", "space_group": "P4mm", "property": "plasma frequency and Fermi velocity", "method": {"name": "r²SCAN", "program": "The DFT code and BoltzTraP2 26.3.1", "known_error": "In our tests on 28 metals, its plasma frequencies missed the measured ones by 13% in the median and were mostly too high, most of all in the magnets Fe and FeSn, at 1.7 and 2.6 times the measured."}, "notes": ["BoltzTraP2 interpolated the bands from 216 irreducible k-points. The sums over the Fermi surface are at 300 K, without spin–orbit coupling. The plasma frequency is Drude's, unscreened. All electrons are taken to have one mean free path λ, which isn't calculated. Correlations that make electrons heavier are left out.", "These are the figures of the magnetic order that is given, and can change much with that order."], "caution": "The crystal's structure or ground state is in some doubt; see the notes after the results.", "values": {"plasma_frequency_eV": 3.18, "rms_fermi_velocity_1e5_m_per_s": 3.27, "resistivity_times_mean_free_path_1e-16_ohm_m2": 17.3, "lowest_plasma_frequency_eV": 2.03, "highest_plasma_frequency_eV": 3.62, "resistivity_times_mean_free_path_along_best_axis_1e-16_ohm_m2": 13.4, "resistivity_times_mean_free_path_along_worst_axis_1e-16_ohm_m2": 40.4, "spin_polarisation_of_current_percent": 14}, "structure": {"cell": {"a": 3.352, "c": 8.238}, "sites": [["Y", "1a", 0, 0, 0], ["Zr", "1a", 0, 0, 0.4402], ["Zr", "1b", 0.5, 0.5, 0.6922], ["Zn", "1b", 0.5, 0.5, 0.2397]], "relaxed_in": "r²SCAN", "starting_structure": "a calculated one from the Alexandria database"}, "ground_state": {"method": "r²SCAN", "program": "dft", "energy_above_hull_meV_per_atom": 80, "magnetic_order": "ferromagnetic", "kind_of_order_is_decided_in_this_method": false}, "notes_on_the_results": {"notes": ["The plasma frequency is 3.62 eV in the ab plane and 2.03 along c, with a root mean square of 3.18.", "The resistivity times λ is 13.4 × 10⁻¹⁶ Ω m² in the ab plane and 40.4 along c, with a harmonic mean of 17.3.", "The mean plasma frequency is 2.40 eV for the majority spin and 2.09 eV for the minority spin, which add in squares. In these sums the two spins have 0.47 and 0.37 states per eV and atom, with root-mean-square velocities of 3.30 and 3.23 × 10⁵ m/s. With one relaxation time, the current's spin polarisation is 14%, in favour of the majority spin.", "The remaining notes are on the crystal's structure and ground state.", "The magnetic order is undecided, since the lowest states are too close to rank with confidence. DFT often gives a metal weak moments that the real one lacks, so this one's may not be real."]}, "run_times": {"this_property": ["r²SCAN single point with band energies, 3 runs (4 atoms, 2,312 k-points, spin-polarised): from 12 s (bands at 90 k-points) to 29 s (bands at 320 k-points) on 16 vCPUs (Intel Xeon), summing to 53 s.", "BoltzTraP2, band interpolation and Boltzmann transport, 2 runs (4 atoms): 4 s (9 bands, 90 irreducible k-points) and 5 s (10 bands, 216 irreducible k-points) on 4 vCPUs (Intel Xeon).", "Together these used 15 vCPU-minutes."]}}